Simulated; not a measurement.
{"title": "Diffusion of Si through MoP, by Mo vacancies", "series": ["Guests in MoP, on the Mo site", "Si in conducting borides, oxides and phosphides, on a metal's site"], "method": "Plane-wave PAW DFT in our DFT code, in a neutral periodic cell of the ideal crystal, of fixed size, at 0 K, with no zero-point energy or spin–orbit coupling. The learned potentials PET-MAD-S 1.6 and PET-OMat-S 1.0 proposed starting structures, and give none of the values. r²SCAN relaxed them with quicker settings: a 2×2×2 k-mesh, a smearing of 0.2 eV, coarser grids, larger cores for a host's late metals, and plane waves that fade out around 390 eV. r²SCAN's energies are single points at those structures, on a 5×5×5 mesh (interpolated from a coarser one) with that cutoff at 450 eV and a search for lower electronic and magnetic states, and are extrapolated from a smearing of 0.1 eV to none. PBEsol, RPBE and optB86b-vdW gave single points on the coarse mesh, with spin only where r²SCAN has moments and with those structures stretched to each one's own lattice, and take r²SCAN's correction for the mesh. ", "search": "As the barrier was high, each potential led a search of its own. In the one that is kept, the potential found 30 forms and tried 255 paths between them. Over both, r²SCAN made 63 relaxations, screened the saddles that could matter by single points, and made 67 climbing-image elastic bands, from bent starts. No saddle's vibrations were calculated. The search allows one vacancy, within 5.8 Å of the guest, and at most one host atom on a wrong site, so it leaves out clusters of vacancies. This is diffusion through the perfect lattice, while in a real film grain boundaries are often much faster.", "definitions": "The migration barrier is the highest saddle of the lowest path found on which the guest can travel without end, over the defect's lowest form. The pair has to travel as a whole, so the vacancy must also get round the guest, or leave it and come back. A binding energy is positive where the two attract. The activation energies are the highest saddle over the lone guest on its site, with and without the cost of making the vacancy, and hold at low temperature while few guests are paired. But where a vacancy costs less than the binding energy, most guests on these sites are paired in equilibrium, so the one with equilibrium vacancies counts from the pair, and equals the migration barrier. Clusters aren't allowed for. A guest that prefers another sort of site has to pay that difference too. A removed host atom goes to a reservoir at either of two limits. Each is where the host meets that pure element (body-centred cubic Mo; black P) or, if that comes first, where the other element's vacancies cost nothing. Each method has its own limits, which are named as in r²SCAN. These are outer bounds, which ignore antisites, the host's other compounds and any that the guest would form. A relaxation volume is by how much the defect would swell the crystal at a fixed shape (which the bulk modulus also assumes), and directions are on the conventional cell's three axes.", "known_errors": "Against measurements, the main method's activation energies with equilibrium vacancies, taken at a pure element's chemical potential or midway between the two and not at these records' narrower limits, were 51% off on average (2.25 eV, and at worst 101% too high, for Mo in MoSi₂) for 10 cases in TiC, ZrC, NbC, NiAl, MoSi₂, TiSi₂, CoSi₂ and TiN, and 9 were too high. That misses our mark for the values. The other functionals erred alike. The cell's size and the search's limits explain a part. The rest, which wasn't tested, is probably that real samples are off stoichiometry, and diffuse by clusters of defects or along boundaries. So diffusion in a real film may be many decades faster. The barrier wasn't checked apart from the other terms. In tests, a final mesh 1.6 times as dense moved 9 barriers by 0.01 eV on average (0.4% of their size, and 0.03 eV at most), and 21 vacancies' formation energies by 0.03 eV on average (1.4% of their size, and 0.13 eV at most). Cells of twice the size moved 14 barriers by 0.09 eV on average (3.0% of their size, and 0.39 eV at most), and 12 vacancies' formation energies by 0.07 eV on average (2.3% of their size, and 0.29 eV at most). VASP in our DFT code's place moved 7 barriers by 0.01 eV on average (0.3% of their size, and 0.02 eV at most), and 4 vacancies' formation energies by 0.01 eV on average (0.3% of their size, and 0.02 eV at most). The search can miss a lower path or form. Of 53 routes that a test searched again, twice as hard and with other potentials, 4 ended with a saddle or a resting form over 0.1 eV lower, and 2 with one that much higher, by up to 23% of the barrier. Binding energies are less sure in proportion. The denser mesh moved 7 of them by 0.03 eV on average (9% of their size, and 0.06 eV at most), and the larger cells moved 10 by 0.04 eV (10%, and 0.14 eV at most).", "doubts": ["Some of these results are doubtful; see the notes after them."], "host": {"name": "MoP", "structure": "WC type", "space_group": "P-6m2 (187)", "r²SCAN lattice constants, Å": [3.236, 3.236, 3.181], "r²SCAN bulk modulus, GPa": 233, "supercell": "128 sites, at least 12.73 Å from their images", "formation energy, eV per atom": {"r²SCAN": -0.71, "PBEsol": -0.76, "RPBE": -0.63, "optB86b-vdW": -0.69}, "r²SCAN mean Bader charges, e": {"Mo": 0.81, "P": -0.81}, "r²SCAN chemical potentials, in eV from the pure elements'": {"Mo-rich": {"Mo": 0.0, "P": -1.41}, "P-rich": {"Mo": -1.41, "P": 0.0}}}, "values": {"migration barrier, eV": {"r²SCAN": 3.54, "PBEsol": 3.67, "RPBE": 3.36, "optB86b-vdW": 3.55}, "vacancy's formation energy, eV": {"against pure Mo": {"r²SCAN": 2.31, "PBEsol": 2.41, "RPBE": 2.08, "optB86b-vdW": 2.24}, "Mo-rich": {"r²SCAN": 2.31, "PBEsol": 2.41, "RPBE": 2.08, "optB86b-vdW": 2.24}, "P-rich": {"r²SCAN": 0.9, "PBEsol": 0.88, "RPBE": 0.82, "optB86b-vdW": 0.87}}, "activation energy with equilibrium vacancies, eV": {"Mo-rich": {"r²SCAN": 5.15, "PBEsol": 5.62, "RPBE": 4.91, "optB86b-vdW": 5.24}, "P-rich": {"r²SCAN": 3.73, "PBEsol": 4.09, "RPBE": 3.66, "optB86b-vdW": 3.87}}, "binding energy of the lowest pair, eV": {"r²SCAN": 0.7, "PBEsol": 0.47, "RPBE": 0.53, "optB86b-vdW": 0.54}, "activation energy at a fixed concentration of vacancies, eV": {"r²SCAN": 2.84, "PBEsol": 3.21, "RPBE": 2.83, "optB86b-vdW": 3.0}, "r²SCAN binding energy of a pair 5.6 Å apart, partly with the quicker settings, eV": 0.15, "the path's highest hop that moves the guest": {"in which": "an atom of Mo moves 3.22 Å and the guest moves 2.64 Å", "its top over the lowest pair, eV": {"r²SCAN": 3.54, "PBEsol": 3.67, "RPBE": 3.36, "optB86b-vdW": 3.55}}, "directions": "That barrier is for travel within the (0 0 1) plane or any equivalent. A vacancy that goes further than 5.8 Å from the guest wasn't tried, and might open more directions at that barrier.", "migration barrier in all three dimensions (an upper bound), eV": {"r²SCAN": 4.22, "PBEsol": 4.15, "RPBE": 3.93, "optB86b-vdW": 4.14}, "agreement": "r²SCAN, PBEsol, RPBE and optB86b-vdW put the migration barrier from 3.36 to 3.67 eV, a spread of 9% of r²SCAN's value."}, "rates": {"about": "Each is log₁₀ of a rate in s⁻¹, as ν exp(−E/kT) with that functional's energy. ν is 3.6 THz, the frequency in a sine-shaped well of the limiting hop's r²SCAN height, length and mass. That leaves out the entropy and the number of equivalent hops, which can add two or more decades, and an error of 0.1 eV is 0.75 decades at 400 °C.", "one pair's passages over the highest saddle": {"100 °C": {"r²SCAN": -35.2, "PBEsol": -37.1, "RPBE": -32.9, "optB86b-vdW": -35.3}, "400 °C": {"r²SCAN": -13.9, "PBEsol": -15.0, "RPBE": -12.6, "optB86b-vdW": -14.0}, "800 °C": {"r²SCAN": -4.0, "PBEsol": -4.7, "RPBE": -3.2, "optB86b-vdW": -4.1}}}, "the lowest form, in r²SCAN": {"form": "The guest lies off the sites, 1.68 Å from the nearest. Empty sites: Mo (1.7 Å from the guest), Mo (1.7 Å from the guest).", "guest's nearest atoms' distances, Å": {"P": [2.18, 2.18, 2.68, 2.68, 2.68, 2.68], "Mo": [2.37]}, "guest's Bader charge, e": 1.43, "guest's Bader volume, Å³": 10.0, "guest's moment, μB": 0.0, "relaxation volume, Å³": 2.8, "atoms around the guest (x y z from it, Å)": "P 0.01 -1.44 1.63; P 0.01 -1.44 -1.63; Mo 0.01 2.37 0.00; P -1.64 1.38 1.61; P -1.64 1.38 -1.61; P 1.65 1.37 1.61; P 1.65 1.37 -1.61; Mo 0.01 -3.40 0.00"}, "the highest saddle, in r²SCAN": {"on a hop in which": "an atom of Mo moves 3.22 Å and the guest moves 2.64 Å", "guest's nearest atoms' distances, Å": {"P": [2.2, 2.2, 2.63, 2.63, 2.75, 2.75], "Mo": [2.39, 2.47]}, "guest's Bader charge, e": 1.17, "guest's Bader volume, Å³": 9.9, "guest's moment, μB": 0.03, "relaxation volume, Å³": 9.1, "atoms around the guest (x y z from it, Å)": "P 0.19 -1.47 -1.62; P 0.19 -1.47 1.62; Mo 0.08 2.39 0.00; Mo -1.88 -1.59 0.00; P -1.57 1.38 1.59; P -1.57 1.38 -1.59; P 1.72 1.39 1.63; P 1.72 1.39 -1.63; Mo 0.12 -3.38 0.00"}, "path": {"about": "Energies here are r²SCAN's with the quicker settings, over form A, which is the lowest with the final ones. These hops can be repeated without end, and each round advances the guest by 3.24 Å along [0 1 0] on average.", "forms": {"A": {"energy, eV": 0.0, "form": "The guest lies off the sites, 1.68 Å from the nearest. Empty sites: Mo (1.7 Å from the guest), Mo (1.7 Å from the guest)."}, "B": {"energy, eV": 0.3, "form": "The guest is on a site of Mo, 0.52 Å from its centre. Empty site: Mo (3.1 Å from the guest)."}, "C": {"energy, eV": 2.69, "form": "The guest lies off the sites, 0.77 Å from the nearest. Empty or shared sites: Mo (0.8 Å from the guest), Mo (3.3 Å from the guest), Mo (3.9 Å from the guest). An atom of Mo (2.4 Å from the guest) lies off the sites, 2.28 Å from an atom of P."}, "D": {"energy, eV": 0.58, "form": "The guest is on a site of Mo, 0.6 Å from its centre. Empty site: Mo (5.3 Å from the guest)."}}, "hops": [{"from": "A", "to": "B", "in which": "the guest moves 1.74 Å", "top, eV": 0.38}, {"from": "B", "to": "C", "in which": "an atom of Mo moves 1.73 Å", "top, eV": 3.12}, {"from": "C", "to": "C", "in which": "the guest moves 1.33 Å", "top, eV": 2.9}, {"from": "C", "to": "B", "in which": "an atom of Mo moves 1.73 Å", "top, eV": 3.12}, {"from": "B", "to": "D", "in which": "an atom of Mo moves 3.22 Å and the guest moves 2.64 Å", "top, eV": 3.54}, {"from": "D", "to": "D", "in which": "the guest moves 0.98 Å", "top, eV": 0.62}, {"from": "D", "to": "B", "in which": "an atom of Mo moves 3.22 Å and the guest moves 2.64 Å", "top, eV": 3.54}, {"from": "B", "to": "A", "in which": "the guest moves 1.74 Å", "top, eV": 0.38}]}, "notes_on_the_results": {"doubts": ["The final run for the highest saddle fell 0.12 eV into another electronic or magnetic state, and the atoms weren't relaxed again."]}, "run_times": ["r²SCAN relaxation of the perfect supercell, in our DFT code (128 atoms): 72 s on 16 vCPUs (AMD EPYC).", "r²SCAN single points at the full cutoff, on the fine mesh with a search for lower electronic states, and on the coarse mesh, in our DFT code (128 atoms): 1,116 s on 16 vCPUs (Intel Xeon).", "single points in PBEsol, RPBE, optB86b-vdW, in our DFT code, 3 runs (127 to 128 atoms): 131 to 235 s each on 8 vCPUs (AMD EPYC).", "relaxations of a reference crystal or molecule in each functional, in our DFT code, 8 runs (1 to 8 atoms): 5 to 62 s each on 8 vCPUs (AMD EPYC).", "a search for forms and paths with the learned potential PET-OMat-S 1.0, which only proposes structures (127 atoms): 1,068 s on 8 vCPUs (Intel Xeon).", "a stretch of the search for the lowest path, which is many r²SCAN relaxations and elastic bands, in our DFT code, 8 runs (127 atoms): 2,317 to 4,032 s each on 16 vCPUs (AMD EPYC, Intel Xeon).", "a search for forms and paths with the learned potential PET-MAD-S 1.6, which only proposes structures (127 atoms): 4,085 s on 8 vCPUs (Intel Xeon).", "a stretch of the search for the lowest path, which is many r²SCAN relaxations and elastic bands, in our DFT code (127 atoms): 1,150 s on one H100.", "r²SCAN single points at the full cutoff, on the fine mesh with a search for lower electronic states, and on the coarse mesh, in our DFT code, 6 runs (127 atoms): 42 to 62 s each on one H100.", "single points in PBEsol, RPBE, optB86b-vdW, in our DFT code (127 atoms): 141 s on one H100.", "single points in HSE06, in our DFT code (127 atoms): 122 s on one H100.", "a search for single sites' forms with the learned potential PET-OMat-S 1.0, which only proposes structures, 2 runs (127 to 128 atoms): 68 to 412 s each on 4 vCPUs (AMD EPYC, Intel Xeon).", "r²SCAN relaxations of one site, in our DFT code, 2 runs (127 to 128 atoms): 73 to 309 s each on 8 vCPUs (AMD EPYC).", "r²SCAN single points at the full cutoff, on the fine mesh with a search for lower electronic states, and on the coarse mesh, in our DFT code, 2 runs (127 to 128 atoms): 407 to 848 s each on 32 vCPUs (AMD EPYC)."]}